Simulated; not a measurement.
{"formula": "CaNi2Si2", "space_group": "I4/mmm", "property": "relaxed structure and formation energy", "method": {"name": "r²SCAN", "program": "dft", "known_error": "On alloys and other crystals with few anions or none in our tests, it missed measured formation enthalpies by 0.05 eV per atom and volumes by 1.5% on average."}, "notes": ["A learned potential took the relaxation's first steps, and DFT finished it. No distortion of lower symmetry was looked for, except any that an order of spins or orbitals brings, so the crystal may be unstable against one.", "The hull is built from a list of measured and predicted phases of these elements, in the same method. Most of those were relaxed by a learned potential and then loosely by DFT, which in a few left the potential's cell as it was.", "In our tests the cohesive energies of 22 transition metals missed by 0.4 eV per atom on average, and a compound carries its elements' errors in proportion.", "The states at the Fermi level are averaged over about 0.1 eV.", "The formation energy is relative to fcc Ca, ferromagnetic fcc Ni and diamond Si.", "Our list of phases has no other structure of this formula, so none was compared.", "The relaxed crystal is itself among the listed phases, one from the Materials Project."], "values": {"formation_energy_eV_per_atom": -0.653, "energy_above_hull_meV_per_atom": 0, "cohesive_energy_eV_per_atom": 4.8, "band_gap_eV": 0.0, "states_at_fermi_level_per_eV_per_atom": 0.54, "unenhanced_sommerfeld_coefficient_mJ_per_K2_per_mol_of_atoms": 1.27, "density_g_per_cm3": 4.69, "volume_Å3_per_atom": 15.14, "magnetic_order": "none", "dimensions_of_bonding": 3, "is_polar": false, "nearest_neighbours_Å": {"Ni–Si": 2.29, "Ca–Si": 3.07}, "neighbours": {"Ca": "8 Si at 3.07 Å and 8 Ni at 3.12 Å [2 more Si at 3.56 Å]", "Ni": "4 Si at 2.29 Å, 4 Ni at 2.80 Å and 4 Ca at 3.12 Å", "Si": "4 Ni at 2.29 Å, 1 Si at 2.53 Å and 4 Ca at 3.07 Å [1 more Ca at 3.56 Å]"}, "shortest_distances_of_other_pairs_Å": {"Ca–Ca": 3.96}, "lowest_mixture_of_other_formulas": [{"formula": "CaNi5Si3", "space_group": "Cmcm", "share_of_atoms": 0.4, "formation_energy_eV_per_atom": -0.601, "structure_is_from": "Alexandria"}, {"formula": "CaNiSi2", "space_group": "Cmcm", "share_of_atoms": 0.356, "formation_energy_eV_per_atom": -0.613, "structure_is_by_analogy": true}, {"formula": "Ca3Ni4Si4", "space_group": "I-43m", "share_of_atoms": 0.244, "formation_energy_eV_per_atom": -0.614, "structure_is_from": "Alexandria"}], "energy_above_that_mixture_meV_per_atom": -44}, "structure": {"cell": {"a": 3.961, "c": 9.65}, "sites": [["Ca", "2a", 0, 0, 0], ["Ni", "4d", 0, 0.5, 0.25], ["Si", "4e", 0, 0, 0.369]], "relaxed_in": "r²SCAN", "before_relaxation": {"source": "a calculated one from the Materials Project", "space_group": "I4/mmm", "cell": {"a": 3.962, "c": 9.64}, "sites": [["Ca", "2a", 0, 0, 0], ["Ni", "4d", 0, 0.5, 0.25], ["Si", "4e", 0, 0, 0.3693]]}}, "notes_on_the_results": {"notes": ["No lower state came from starting with parallel or opposed spins."]}, "run_times": {"relaxation_and_ground_state": ["r²SCAN single point, 12 runs: from 3 s (5 atoms, 512 k-points, light settings) to 37 s (10 atoms, 200 k-points, spin-polarised, light settings) on 4 vCPUs, summing to 3.8 min.", "r²SCAN relaxation, 2 runs (5 atoms, 512 k-points, spin-polarised, 6 steps): 50 to 88 s each on 4 vCPUs.", "r²SCAN single point with band energies (5 atoms, 576 k-points, bands at 284 k-points): 10 s on 4 vCPUs (AMD EPYC).", "Together these used 25 vCPU-minutes."]}}